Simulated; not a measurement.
{"material": "Fm-3m ZrC(100) on P6₃/mmc Hf(10-10)", "family": "joints between two conductors", "design": {"substrate": "Hf", "film": "ZrC", "fit": 1}, "method": "One abrupt interface between two stoichiometric slabs in vacuum, at 0 K, with the film strained to the substrate. Indices are on the axes of each space group's standard setting. Each crystal was relaxed beforehand in r²SCAN+rVV10 in VASP. The learned potential PET-MAD ranked its faces and endings, and with D3 chose the arrangement, and but for magnetic metals and some other magnets set the film's thinning and inner displacements and each slab's far face, which DFT holds as they are. r²SCAN+rVV10 in our DFT code (PAW, 480 eV, dipole correction) relaxed up to 6 Å on each side of the interface, and the same atoms of each slab alone, for up to three pairs of endings. The values are those of the pair with the highest work of separation less the cost of its two cuts, which is the potential's less what the bare slabs gain in DFT.", "check_against_measurements": {"summary": "The works were compared with published values for 30 pairs. The 6 pairs of solid elements, whose values rest on estimated surface energies, were 0.27 J/m² off (root mean square), but the 24 of a metal on a carbide, nitride or boride, mostly measured as liquid drops and then raised by 28% (the median by which the solid metals' calculated surface energies exceed their liquids' measured surface tensions), were 1.3 J/m² too high on average, and their differences hardly beat predicting none (1.15 against 1.26 J/m²). The work functions of 41 faces, nearly all of elements, were 0.31 eV off, and 0.11 eV too low on average. Works between other compounds, and the distance, are unchecked. About a fifth of the library was added after this comparison: most of its magnets, ordered alloys and semimetals, every crystal of over 24 atoms, and those with Pr, Nd or a noble gas.", "properties": {"work of separation": {"bar": "missed, with an error in a change of 1.18 J/m², against a bar of 0.45 and 1.44 for predicting no change", "least_change_taken_as_resolved": "1.45 J/m²"}, "contact potential": {"bar": "missed, with an error in a change of 0.41 eV, against a bar of 0.30 and 0.82 for predicting no change", "least_change_taken_as_resolved": "0.45 eV"}}}, "warnings": ["Nothing tests how far the two crystals would react in time, or whether this interface could be grown. Other faces, endings or oxygen contents can give very different values."], "caution": "Some of these results are doubtful; see the notes after them.", "substrate": {"formula": "Hf", "space_group": "P6_3/mmc", "lattice_lengths_A": [3.183, 3.183, 5.022], "face": "(10-10)", "cells_in_the_ending": 1, "outer_planes_before_relaxing": "Hf, Hf at 0.9 Å, Hf at 2.8 Å", "bare_work_function_eV": 3.93}, "film": {"formula": "ZrC", "space_group": "Fm-3m", "lattice_lengths_A": [4.705, 4.705, 4.705], "face": "(100)", "cells_in_the_ending": 1, "outer_planes_before_relaxing": "ZrC, ZrC at 2.4 Å", "on_the_relaxed_bare_face": "each element's outermost atom lies at a depth of 0.0 Å for C and 0.1 Å for Zr", "note": "The lattice lengths are the unstrained crystal's, and the bare levels the strained film's.", "bare_work_function_eV": 3.99}, "fit": "3 cells of ZrC(100) on 2 of Hf(10-10), with [011] along [1-210], in 32.0 Å² and 50 atoms; the film is strained by +0.6% and −4.3% in the plane and +0.8% along its normal", "values": {"work_of_separation_J_per_m2": 3.39, "shortest_distance_across_A": 2.23, "contact_potential_eV": 0.05}, "standard_errors": {}, "definitions": {"work_of_separation_J_per_m2": "The energy to part the interface into two relaxed slabs, with the film still strained.", "shortest_distance_across_A": "The shortest distance between an atom of the substrate and one of the film.", "contact_potential_eV": "The film's work function less the substrate's, on the bare faces that join."}, "search": ["the learned potential PET-MAD, with D3's dispersion, relaxed 32 placings, and has a work of separation of 3.86 J/m² for this one", "Hf ends, before relaxing and in one cell of its face, in Hf, Hf at 0.9 Å, Hf at 2.8 Å", "ZrC ends, before relaxing and in one cell of its face, in ZrC, ZrC at 2.4 Å"], "other_endings": [], "bonding": "shortest distance across 2.23 Å (C–Hf, the film's atom first); contacts within 1.17 times their covalent radii and 0.7 Å of both atoms' shortest: C–Hf 15.6 per nm² at 2.23–2.70 Å, Zr–Hf 3.1 per nm² at 3.44 Å", "structure": {"cell_A": [[3.183, 0.0, 0.0], [0.0, 10.044, 0.0], [0.0, 0.0, 38.4]], "symbols": "Hf Hf Hf Hf Hf Hf Hf Hf Hf Hf Hf Hf Hf Hf Hf Hf Hf Hf Hf Hf Zr C Zr C Zr C Zr C Zr C Zr C Zr C Zr C Zr C Zr C Zr C Zr C Zr C Zr C Zr C", "substrate_atoms": 20, "positions_from_the_learned_potential_A": [[3.17, 3.77, 7.41], [1.58, 1.26, 8.3], [1.58, 3.77, 10.08], [3.17, 1.26, 11.03], [3.18, 3.77, 12.85], [1.59, 1.26, 13.77], [1.59, 3.76, 15.5], [3.18, 1.22, 16.55], [0.0, 3.78, 18.06], [1.59, 1.55, 19.26], [3.17, 8.79, 7.41], [1.58, 6.28, 8.3], [1.58, 8.79, 10.08], [3.17, 6.28, 11.03], [3.18, 8.79, 12.85], [1.59, 6.28, 13.77], [1.59, 8.79, 15.73], [0.0, 6.32, 16.57], [0.0, 8.76, 18.78], [1.59, 6.03, 19.29], [3.18, 7.05, 30.91], [1.59, 5.38, 30.99], [1.59, 5.38, 28.59], [3.18, 7.05, 28.63], [0.0, 7.05, 26.26], [1.59, 5.38, 26.26], [1.59, 5.38, 23.88], [0.0, 7.09, 23.88], [0.0, 7.11, 21.65], [1.59, 5.48, 21.48], [3.18, 3.7, 30.91], [1.59, 2.03, 30.99], [1.59, 2.03, 28.59], [3.18, 3.7, 28.63], [0.0, 3.71, 26.26], [1.59, 2.03, 26.26], [1.59, 2.03, 23.87], [0.0, 3.7, 23.79], [0.0, 3.73, 21.48], [1.59, 1.91, 21.46], [3.18, 0.36, 30.91], [1.59, 8.72, 30.99], [1.59, 8.73, 28.59], [3.18, 0.36, 28.63], [0.0, 0.36, 26.26], [1.59, 8.73, 26.26], [1.59, 8.73, 24.05], [3.18, 0.33, 23.86], [3.18, 0.32, 21.63], [1.59, 8.58, 20.39]], "relaxed_positions_A": [[3.17, 3.77, 7.41], [1.58, 1.26, 8.3], [1.58, 3.77, 10.08], [3.17, 1.26, 11.03], [3.18, 3.77, 12.85], [1.59, 1.26, 13.77], [1.59, 3.77, 15.51], [3.18, 1.22, 16.56], [-0.0, 3.78, 18.04], [1.59, 1.59, 19.26], [3.17, 8.79, 7.41], [1.58, 6.28, 8.3], [1.58, 8.79, 10.08], [3.17, 6.28, 11.03], [3.18, 8.79, 12.85], [1.59, 6.28, 13.77], [1.59, 8.79, 15.73], [-0.0, 6.32, 16.56], [-0.0, 8.76, 18.77], [1.59, 6.02, 19.31], [3.18, 7.06, 30.94], [1.59, 5.38, 31.02], [1.59, 5.39, 28.62], [3.18, 7.06, 28.67], [0.0, 7.06, 26.29], [1.59, 5.39, 26.29], [1.59, 5.39, 23.89], [0.0, 7.09, 23.91], [0.0, 7.13, 21.63], [1.59, 5.49, 21.5], [3.18, 3.71, 30.94], [1.59, 2.04, 31.02], [1.59, 2.04, 28.62], [3.18, 3.71, 28.67], [0.0, 3.71, 26.29], [1.59, 2.04, 26.29], [1.59, 2.04, 23.89], [0.0, 3.71, 23.82], [-0.0, 3.74, 21.48], [1.59, 1.91, 21.47], [3.18, 0.36, 30.94], [1.59, 8.73, 31.02], [1.59, 8.73, 28.62], [3.18, 0.36, 28.67], [0.0, 0.36, 26.29], [1.59, 8.73, 26.29], [1.59, 8.73, 24.08], [3.18, 0.34, 23.88], [3.18, 0.32, 21.62], [1.59, 8.51, 20.35]], "largest_force_eV_per_A": 0.076}, "notes_on_the_results": {"warnings": ["The joined cell has rearranged, moving an atom of C in ZrC by 1.2 Å, and another search could end elsewhere."]}, "run_times": ["structure search with the learned potential PET-MAD and D3 (50 atoms): 81 s on 16 vCPUs (AMD EPYC).", "r²SCAN+rVV10 relaxation of a slab in our DFT code, 3 runs (20 to 50 atoms): 31 to 142 s each on 16 vCPUs (AMD EPYC).", "r²SCAN+rVV10 single point of a slab in our DFT code, 3 runs (20 to 50 atoms): 15 to 115 s each on 16 vCPUs (AMD EPYC, Intel Xeon)."]}